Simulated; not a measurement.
{"formula": "LuFe2O4", "space_group": "P-1", "property": "sound speeds, the Debye temperature, and rough estimates of the thermal conductivity", "method": {"name": "Christoffel's equation for sound, starting from the crystal as relaxed in PBE+U (U = 3.5 eV on Fe)", "program": "dft", "run_in": "PBE+U", "by_quantity": ["Debye temperature, longitudinal speed of sound, transverse speed of sound: PBE+U, from the elastic constants"], "in_general": "The elastic constants, from strained cells in the ground state's own method, give the speeds and the Debye temperature. Cahill's model gives the conductivity of a glass, and Slack's formula a rough one for the crystal, with no scattering calculated and the anharmonicity guessed from Poisson's ratio. In our test on 51 measured crystals, with r²SCAN's elastic constants, Slack's was typically off by a factor of 2.6, either way. The ground state's own program gives the stresses. Our own scripts fit the elastic constants to them, and apply the published formulas."}, "structure": {"cell": {"a": 3.415, "b": 5.981, "c": 8.978, "alpha": 76.57, "beta": 89.92, "gamma": 89.71}, "sites": [["Lu", "2i", 0.2494, 0.2567, 0.4949], ["Fe", "2i", 0.2557, 0.0337, 0.1527], ["Fe", "2i", 0.2661, 0.4621, 0.8574], ["O", "2i", 0.245, 0.105, 0.8796], ["O", "2i", 0.2511, 0.5383, 0.6203], ["O", "2i", 0.2506, 0.9582, 0.377], ["O", "2i", 0.2567, 0.3588, 0.1117]], "relaxed_in": "PBE+U (U = 3.5 eV on Fe)", "starting_structure": "a calculated one from the Materials Project"}, "values": {"longitudinal_sound_speed_of_a_polycrystal_in_km/s": 5.61, "shear_sound_speed_of_a_polycrystal_in_km/s": 2.78, "Debye_mean_of_the_sound_speeds_in_km/s": 3.11, "highest_sound_speed_in_any_direction_in_km/s": 5.98, "lowest_sound_speed_in_any_direction_in_km/s": 2.5, "acoustic_impedance_of_a_polycrystal_in_MRayl": 36.6, "Debye_temperature_from_the_elastic_constants_in_K": 397, "least_lattice_thermal_conductivity_at_300_K_by_Cahill's_model_in_W/(m_K)": 1.0, "lattice_thermal_conductivity_at_300_K_by_Slack's_formula_in_W/(m_K)": 3.1}, "notes_on_the_results": {"notes": ["Sound, from the elastic constants by the DFT code's PBE+U: in a polycrystal 5.61 km/s lengthwise and 2.78 in shear, from a bulk modulus of 138 GPa, a shear modulus of 50.6 GPa and a density of 6.53 g/cm³. Its acoustic impedance is 36.6 MRayl.", "The three waves' speeds in km/s are 5.88, 3.01 and 2.69 along a; 5.91, 2.97 and 2.84 along b; 5.10, 2.80 and 2.71 along c. Over all directions they range from 2.50 to 5.98.", "Debye temperature: 397 K, from a mean speed of 3.11 km/s, which is over the single crystal's directions and weights the slowest waves most.", "Cahill's model gives 1.00 W/(m K) at 300 K for the conductivity that its lattice would have as a glass, which is roughly the least that it could have.", "Slack's formula gives 3.1 W/(m K) at 300 K, for 14 atoms in the primitive cell and a Grüneisen parameter of 2.03, which is only guessed from Poisson's ratio, 0.34. No scattering of phonons was calculated."]}, "run_times": {"this_calculation": ["PBE+U relaxation in a fixed cell for the elastic constants, 13 runs (28 atoms, 72 k-points, spin-polarised): from 29 s (1 step) to 4.7 min (9 steps) on 16 vCPUs, summing to 31 min."]}}